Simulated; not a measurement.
{"formula": "LaFe6Sn6", "space_group": "P6/mmm", "property": "altermagnetism and spin splitting", "method": {"name": "r²SCAN", "program": "dft", "known_error": "Its classing of a given order agreed with a second analysis for all 137 antiferromagnets in our tests, so it is as sure as the calculated order and structure."}, "notes": ["The values leave out spin–orbit coupling.", "The remaining notes are on the crystal's structure and ground state.", "r²SCAN puts the magnetic metals Cr, Fe and Co too low in energy beside many of their compounds, so one that has been made can seem unstable, most of all where that element is among its competing phases. r²SCAN puts grey tin, the reference for Sn, about 0.1 eV per atom too far below white tin, the metal (against the real difference in Mehl et al., arXiv:2010.07168). So a metal's formation energy can be about 0.1 eV too high for each Sn atom, as our fit to measured intermetallics also finds, with a wide scatter. That changes its energy above the hull only where elemental Sn is a competing phase.", "r²SCAN can give a metal moments that are too large, or that the real one lacks, and can choose the wrong order."], "values": {"is_altermagnet": false, "largest_spin_moment_within_a_sphere_μB": 2.85, "best_other_order_less_best_altermagnet_meV_per_magnetic_atom": -273}, "structure": {"cell": {"a": 5.497, "c": 9.079}, "sites": [["La", "1a", 0, 0, 0], ["Fe", "6i", 0.5, 0, 0.2472], ["Sn", "2c", "1/3", "2/3", 0], ["Sn", "2d", "1/3", "2/3", 0.5], ["Sn", "2e", 0, 0, 0.3416]], "relaxed_in": "r²SCAN", "starting_structure": "a guess, made by putting other elements into a known structure and scaling its cell"}, "ground_state": {"method": "r²SCAN", "program": "dft", "energy_above_hull_meV_per_atom": 125, "magnetic_order": "antiferromagnetic"}, "notes_on_the_results": {"notes": ["In the calculated order, spins are parallel out to 2.75 Å, and opposed in all of the Fe–Fe pairs at 4.49 Å and in none at 4.59 Å. The real crystal's pattern can be another.", "It isn't an altermagnet, since a translation takes one spin's atoms to the other's, which makes the two spins' bands the same at every k-point. Of the orders that were searched, the best altermagnet lies 273 meV per Fe higher. That compares the best order of each sort on the structure and k-points of the search's rougher runs, and so leaves out what each gains by relaxing."]}}